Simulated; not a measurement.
{"formula": "BaMg2Zn", "space_group": "Cmcm", "property": "optical response and colour of a metal", "method": {"name": "r²SCAN", "program": "dft", "known_error": "In our tests on 21 metals, its reflectance near 633 nm missed the measured one by 4 percentage points in the median, but by 19 to 28 in copper, TiN and AuAl₂, and in an earlier test by 38 in VN."}, "notes": ["The spectrum is that of independent particles, without local fields or spin–orbit coupling. The free electrons' damping isn't calculated, but taken as 0.1 eV. The transitions between bands are smeared by 0.1 eV, and their lifetimes, which would smooth peaks and dips, are left out.", "A reflectance is a flat surface's at normal incidence, and the colour is that of its mirror reflection in daylight. They and ε are means over polarisations. The film is free-standing and has that mean ε, and the sunlight is AM1.5G. The sphere is far smaller than the wavelength, and a value for a range is a mean over photon energy.", "The lowest plasmon is taken as the first energy at which ε₁ rises through zero with an ε₂ under 2, or under 5 if that zero is sharp. The strongest peak of energy loss can lie far higher. Over 8 eV ε₁ often grazes zero, so the plasmon can be many eV wide, and another zero could have counted. Its energy hasn't been tested against measurement."], "structure": {"cell": {"a": 4.611, "b": 12.392, "c": 8.292}, "sites": [["Ba", "4c", 0, 0.0409, 0.25], ["Mg", "8f", 0, 0.3234, 0.0625], ["Zn", "4c", 0, 0.7637, 0.25]], "relaxed_in": "r²SCAN", "starting_structure": "a calculated one from the Open Quantum Materials Database"}, "values": {"unscreened_plasma_energy_of_free_electrons_eV": 3.5, "least_unscreened_plasma_energy_over_polarisations_eV": 2.81, "polarisation_of_plasmon_and_onset": "along a", "lowest_plasmon_eV": 9.29, "interband_onset_eV": null, "reflectance_percent": {"450 nm": 64, "550 nm": 62, "633 nm": 63, "650 nm": 63}, "permittivity_at_633_nm": {"ε1": -9.7, "ε2": 19}, "interband_ε2": {"0.5 eV": 78, "0.75 eV": 38, "1 eV": 30, "1.25 eV": 22, "1.5 eV": 20, "2 eV": 18, "3 eV": 6.3, "5 eV": 2.6}, "plasmonic_quality_−ε1/ε2_at_633_nm": 0.5, "colour_CIELAB": {"L*": 83, "a*": 1, "b*": -1, "C*": 2}, "sunlight_absorbed_by_an_opaque_piece_percent": 36, "daylight_through_a_10_nm_film_percent": 28, "width_of_hyperbolic_range_eV": 0.0, "absorption_of_a_small_sphere_in_water_um2_per_um3": {"400 to 700 nm": 21, "700 to 1350 nm": 6.1}, "mean_interband_ε2_from_800_to_2500_nm": 33}, "ground_state": {"method": "r²SCAN", "program": "dft", "energy_above_hull_meV_per_atom": 4, "magnetic_order": "none"}, "notes_on_the_results": {"notes": ["The free electrons' plasma energy is 3.50 eV (4.2 along a, 2.8 along b and 3.3 along c). The plasmon is given for light polarised along a, where the crystal conducts best. With the transitions between bands, the lowest plasmon lies at 9.29 eV, where that polarisation's ε₁ rises through zero and ε₂, with the free electrons' part, is 0.32.", "For light polarised along a, the ε₂ of the transitions between bands is already over 1 at 0.3 eV, the lowest energy that is looked at, so no onset is given. A clear window, in which it stays under 1 just above the plasmon, is looked for only where the plasmon lies under 5 eV.", "At 633 nm, by axis, ε is −11 + 17i along a, −4.2 + 13i along b and −13 + 28i along c. Depending on the polarisation, it reflects 67% along a, 54% along b and 69% along c, a contrast of 15 points.", "The absorption of a small sphere of it in water has no strong, clear peak between 0.5 and 5 eV, but rises to 170 μm² per μm³ by 5 eV. The sphere's plasmon needs ε₁ near −3.5 and a small ε₂.", "From 1.33 eV to 1.67 eV, ε₁ is negative for one polarisation and positive for another. But to count as hyperbolic it has to be larger in size than ε₂ in both, and no such range is 0.05 eV wide. Within that stretch it comes nearest at 1.52 eV, where ε is −9.1 + 19i along a, −6.7 + 17i along b and 6.2 + 25i along c."]}, "run_times": {"this_property": ["r²SCAN single point with independent-particle optics (8 atoms, 240 k-points, 60-point k-mesh for the optics, 119 bands, k·p interpolation between the k-points): 78 s on 4 vCPUs (AMD EPYC)."]}}